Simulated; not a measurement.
{"series": "Reduction of V(IV) with 2 × chloride, at a net charge of q, to V(III), with a proton for each electron", "what_changes": "the net charge q, by protons", "about": "These values are gathered from the members' own records, and the series may have further members that aren't given here. A pair of members is compared in the methods that have both. The methods disagree on it if two put it in opposite orders, each by more than any stated margin, and it's otherwise too close to tell if one is within that margin. Signs are counted likewise. A percentage is null where the mean size is within the margin. Agreement between methods doesn't show that they're right.", "quantities": [{"quantity": "standard potential against the hydrogen electrode, in V, with 12 outer waters", "methods_and_checks": ["Single points in def2-TZVPD and SMD water, with any CCSD(T) in a local approximation (DLPNO) and near its basis limit, on B3LYP-D4's structures and vibrations of the lowest forms that a learned potential proposed, at 25 °C. Any CCSD(T) has ωB97M-V's outer waters. All methods share their arrangements, which scatter by about 6 kJ/mol a solute, so small differences between members may be chance. Against 76 potentials that were measured, or follow from measured constants, ωB97M-V's values with 12 outer waters were 0.20 V off on average (34% of their mean size), with a mean error of +0.12. The other methods' average misses were: PBE0-D3(BJ) 0.19, r²SCAN-D4 0.31, CCSD(T) 0.08 (on 12). Between like-charged cases that differ only in the ion or the ligand, the 104 changes were off by 35% of their measured mean size, and 96% of the 83 of 0.2 V or more had the right sign. Within one oxidation state, the 46 changes were off by 14% of their measured mean size, and 100% of the 35 of 0.2 V or more had the right sign. The check of ωB97M-V, whose marks were 0.3 V, 50% and 85%, was passed."], "members": [{"member": "q = 0", "note": "[VOCl₂(H₂O)₃] + H⁺ + e⁻ ⇌ [VCl₂(OH)(H₂O)₃].", "ωB97M-V": 0.58, "PBE0-D3(BJ)": 0.5, "r²SCAN-D4": 0.05}, {"member": "q = −1", "note": "[VOCl₂(OH)(H₂O)]⁻ + H₂O + H⁺ + e⁻ ⇌ [VCl₂(OH)₂(H₂O)₂]⁻.", "ωB97M-V": 0.67, "PBE0-D3(BJ)": 0.47, "r²SCAN-D4": 0.12}], "agreement": {"margin": 0.05, "all methods": {"on_each_member's_sign": {"agree": 1, "disagree": 0, "too_close_to_tell": 1}, "on_each_pair's_order": {"agree": 0, "disagree": 0, "too_close_to_tell": 1}}, "PBE0-D3(BJ) against ωB97M-V": {"on_each_member's_sign": {"agree": 2, "disagree": 0}, "on_each_pair's_order": {"agree": 0, "disagree": 0, "too_close_to_tell": 1}, "mean_difference": -0.14, "mean_absolute_difference_as_percent_of_the_mean_size": 22.4, "mean_absolute_difference_in_changes_between_members_as_percent_of_their_mean_size": 133.3}, "r²SCAN-D4 against ωB97M-V": {"on_each_member's_sign": {"agree": 1, "disagree": 0, "too_close_to_tell": 1}, "on_each_pair's_order": {"agree": 1, "disagree": 0}, "mean_difference": -0.54, "mean_absolute_difference_as_percent_of_the_mean_size": 86.4, "mean_absolute_difference_in_changes_between_members_as_percent_of_their_mean_size": 22.2}}}, {"quantity": "standard potential against the hydrogen electrode, in V, with no outer waters", "methods_and_checks": ["Single points in def2-TZVPD and SMD water, with any CCSD(T) in a local approximation (DLPNO) and near its basis limit, on B3LYP-D4's structures and vibrations of the lowest forms that a learned potential proposed, at 25 °C. Each species' form was chosen by ωB97M-V, allowing for outer waters, and so needn't be its lowest without them, or in another method. Against 76 potentials that were measured, or follow from measured constants, ωB97M-V's values with no outer waters were 0.47 V off on average (83% of their mean size), with a mean error of +0.43. The other methods' average misses were: PBE0-D3(BJ) 0.36, r²SCAN-D4 0.27, LC-ωPBE-D3(BJ) 0.44, CCSD(T) 0.29 (on 12). Between like-charged cases that differ only in the ion or the ligand, the 104 changes were off by 29% of their measured mean size, and 99% of the 83 of 0.2 V or more had the right sign. Within one oxidation state, the 46 changes were off by 18% of their measured mean size, and 100% of the 35 of 0.2 V or more had the right sign. The check of ωB97M-V, whose marks were 0.3 V, 50% and 85%, was missed."], "members": [{"member": "q = 0", "note": "[VOCl₂(H₂O)₃] + H⁺ + e⁻ ⇌ [VCl₂(OH)(H₂O)₃].", "ωB97M-V": 0.52, "PBE0-D3(BJ)": 0.43, "r²SCAN-D4": 0.01, "LC-ωPBE-D3(BJ)": 0.49}, {"member": "q = −1", "note": "[VOCl₂(OH)(H₂O)]⁻ + H₂O + H⁺ + e⁻ ⇌ [VCl₂(OH)₂(H₂O)₂]⁻.", "ωB97M-V": 0.33, "PBE0-D3(BJ)": 0.15, "r²SCAN-D4": -0.24, "LC-ωPBE-D3(BJ)": 0.27}], "agreement": {"margin": 0.05, "all methods": {"on_each_member's_sign": {"agree": 0, "disagree": 1, "too_close_to_tell": 1}, "on_each_pair's_order": {"agree": 1, "disagree": 0}}, "PBE0-D3(BJ) against ωB97M-V": {"on_each_member's_sign": {"agree": 2, "disagree": 0}, "on_each_pair's_order": {"agree": 1, "disagree": 0}, "mean_difference": -0.135, "mean_absolute_difference_as_percent_of_the_mean_size": 31.8, "mean_absolute_difference_in_changes_between_members_as_percent_of_their_mean_size": 47.4}, "r²SCAN-D4 against ωB97M-V": {"on_each_member's_sign": {"agree": 0, "disagree": 1, "too_close_to_tell": 1}, "on_each_pair's_order": {"agree": 1, "disagree": 0}, "mean_difference": -0.54, "mean_absolute_difference_as_percent_of_the_mean_size": 127.1, "mean_absolute_difference_in_changes_between_members_as_percent_of_their_mean_size": 31.6}, "LC-ωPBE-D3(BJ) against ωB97M-V": {"on_each_member's_sign": {"agree": 2, "disagree": 0}, "on_each_pair's_order": {"agree": 1, "disagree": 0}, "mean_difference": -0.045, "mean_absolute_difference_as_percent_of_the_mean_size": 10.6, "mean_absolute_difference_in_changes_between_members_as_percent_of_their_mean_size": 15.8}}}]}